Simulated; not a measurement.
{"formula": "Na2HfTe3", "space_group": "C2/m", "property": "spin–orbit splittings at the band edges", "method": {"name": "r²SCAN with spin–orbit coupling", "program": "dft", "known_error": "In our tests on 11 semiconductors with no atom heavier than tellurium, r²SCAN's split-off energies were typically 5% under the measured ones (in Carrier and Wei, arXiv:cond-mat/0403409), while its gaps are usually too narrow, and its spin splittings have had only one test against measurement (Sakano et al., arXiv:1205.3005)."}, "notes": ["The bands, and so the gap, were made self-consistent with spin–orbit coupling, with no atom moved.", "The crystal has an inversion, which with time reversal keeps every level twofold, so no band's spins are split.", "Coordinates of k are in the reciprocal axes of the conventional cell.", "The remaining notes are on the crystal's structure and ground state.", "Without spin–orbit coupling, a narrow gap in r²SCAN+rVV10 of a compound of Sb, Te, Hg or Tl can be too wide as well as too narrow.", "With spin–orbit coupling a gap in r²SCAN+rVV10 is usually too narrow, so it needn't be nearer the real one than the gap without."], "structure": {"cell": {"a": 7.418, "b": 12.875, "c": 7.749, "beta": 108.75}, "sites": [["Na", "2a", 0, 0, 0], ["Na", "2d", 0, 0.5, 0.5], ["Na", "4g", 0, 0.3451, 0], ["Hf", "4h", 0, 0.1696, 0.5], ["Te", "4i", 0.2157, 0, 0.7223], ["Te", "8j", 0.2434, 0.1798, 0.2722]], "relaxed_in": "r²SCAN+rVV10", "starting_structure": "a calculated one, made by putting other elements into a structure from the Materials Project or the Crystallography Open Database and relaxing it with the learned potential PET-OMat"}, "values": {"r²SCAN_gap_without_the_coupling_eV": 1.22, "r²SCAN_gap_with_the_coupling_eV": 0.95, "valence_top_at": "Γ", "conduction_bottom_at": "zone-boundary point k = (0, 1, 0)", "valence_spin_splitting_meV": 0, "valence_spin_splitting_coefficient_α_eV_Å": 0, "conduction_spin_splitting_meV": 0, "conduction_spin_splitting_coefficient_α_eV_Å": 0}, "ground_state": {"method": "r²SCAN+rVV10", "program": "dft", "energy_above_hull_meV_per_atom": 0, "magnetic_order": "none"}, "notes_on_the_results": {"notes": ["Without the coupling, the valence edge at Γ has three levels within 277 meV. With it, the second pair of levels there lies 163 meV lower than the first, and the third 1.06 eV lower. The closest fit to one threefold level has a split-off energy of 955 meV. That doesn't count as a value, since without the coupling another level lies 759 meV lower, and the coupling here may be strong enough to mingle the two.", "Without the coupling, the conduction edge isn't a threefold level that lies clear of the other bands, so it gets no split-off energy."]}, "run_times": {"this_property": ["r²SCAN single point, 2 runs (12 atoms): 8 s (3×3×3 k-mesh) and 21 s (5×5×5 k-mesh) on 4 vCPUs (AMD EPYC).", "r²SCAN single point with band energies (12 atoms, 3×3×3 k-mesh, bands at 77 k-points): 12 s on 16 vCPUs (AMD EPYC).", "r²SCAN single point with band energies (12 atoms, 3×3×3 k-mesh, bands at 27 k-points): 22 s on 4 vCPUs (Intel Xeon).", "r²SCAN+SOC single point with band energies (12 atoms, 3×3×3 k-mesh, with a search for the band edges over many further k-points): 25 s on 16 vCPUs (Intel Xeon).", "Together these used 13 vCPU-minutes."]}}